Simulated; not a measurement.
{"material": "AgMg(110) on Si-ended V₃Si(111) (A15 structure)", "family": "metal films on silicides and a germanide", "design": {"metal": "AgMg(110)", "substrate": "V3Si(111):Si"}, "interface": "AgMg(110) on Si-ended V₃Si(111) (A15 structure)", "metal_structure": "caesium chloride", "model": "A clean film on a clean face, at 0 K. It is strained to a common cell with at least six of its atoms to a layer, and never to a smaller one or a multiple of that, even where the two lattices match, so it usually meets the face at many different sites. The work of adhesion is the work to part them, or twice the metal's surface energy if that is less. The contact angle follows from it by the Young–Dupré equation.", "method": "r²SCAN+rVV10 with PAW at 450 eV, in the DFT code. The learned potential PET-MAD searched for the face's reconstruction and the film's placing, and DFT relaxed the lowest that it found, with the ceramic's lower half held and the film's outer layers rigid. There is no dipole correction. Each material's crystal and surface energy, and an insulator's band edges, were calculated once beforehand, and aren't among this design's timed runs.", "check_against_measurements": {"summary": "No measurement of wetting was found for these crystals, so the values are unchecked. On insulating oxides and halides, the same method's changes were 0.73 J/m² off, against 0.84 for predicting none.", "properties": {}}, "known_limit": "The work to part is the strained film's, while the metal's surface energy is the unstrained one. The contact angle, the cap on the work of adhesion and any interface energy therefore mix the two, and may be biased where the strain changes the film's area by over 5%, as it does in this cell. The size of that bias wasn't calculated.", "warnings": ["This face's ending names its highest atoms, or an ionic crystal's highest cation, which needn't make up its whole outer plane.", "To fit the cell, the film is strained by over 7% in one direction, far more than a thick film would hold. The work to part is that strained film's, while the metal's surface energy, which sets the contact angle and caps the work of adhesion, is the unstrained one.", "The film is perfectly ordered, and none of its elements is let gather at a face. Its contact angle is only formal."], "work_of_adhesion_J_per_m2": 2.18, "work_to_part_J_per_m2": 2.28, "work_to_part_before_sides_relax_J_per_m2": 2.68, "work_to_part_by_PET_MAD_J_per_m2": 1.99, "given_back_as_sides_relax_J_per_m2": {"film": 0.31, "ceramic": 0.09}, "contact_angle_degrees": 0, "metal_surface_energy_J_per_m2": 1.09, "ceramic_surface_energy_mean_of_both_faces_J_per_m2": 2.97, "first_layer_above_highest_ceramic_atom_angstrom": 1.79, "first_layer_to_nearest_ceramic_atom": {"Ag–V": {"least_angstrom": 2.62, "mean_angstrom": 2.87, "film_atoms": 8, "film_atoms_near_the_least": 6, "near_means_within_angstrom": 0.35}, "Ag–Si": {"least_angstrom": 2.46, "mean_angstrom": 2.91, "film_atoms": 8, "film_atoms_near_the_least": 5, "near_means_within_angstrom": 0.35}, "Mg–V": {"least_angstrom": 2.83, "mean_angstrom": 2.97, "film_atoms": 8, "film_atoms_near_the_least": 7, "near_means_within_angstrom": 0.35}, "Mg–Si": {"least_angstrom": 2.65, "mean_angstrom": 2.96, "film_atoms": 8, "film_atoms_near_the_least": 7, "near_means_within_angstrom": 0.35}}, "in_the_top_angstrom_of_a_cell_of_the_bare_face": "1 Si and 3 V", "area_angstrom2": 113.2, "film_principal_strains": [0.0041, -0.0777], "angle_as_laid_between_film_shortest_in_plane_bond_and_face_shortest_repeat_degrees": 7.6, "k_mesh": [4, 2, 1], "crystals": ["V₃Si is indexed in Pm-3n, with a = 4.668 Å, as DFT relaxed it. It started from the Crystallography Open Database's entry 2300555, which PET-MAD relaxed first.", "AgMg is indexed in Pm-3m, with a = 3.288 Å, as DFT relaxed it. It started from the Crystallography Open Database's entry 1509456, which PET-MAD relaxed first."], "structure_relaxed_by_PET_MAD": {"cell_angstrom": [[6.602, 0.0, 0.0], [-3.301, 17.153, 0.0], [0.0, 0.0, 29.909]], "elements": ["V", "V", "V", "V", "V", "V", "V", "V", "V", "Si", "Si", "Si", "V", "V", "V", "V", "V", "V", "V", "V", "V", "Si", "Si", "Si", "V", "V", "V", "V", "V", "V", "V", "V", "V", "Si", "Si", "Si", "V", "V", "V", "V", "V", "V", "V", "V", "V", "Si", "Si", "Si", "V", "V", "V", "V", "V", "V", "V", "V", "V", "Si", "Si", "Si", "V", "V", "V", "V", "V", "V", "V", "V", "V", "Si", "Si", "Si", "V", "V", "V", "V", "V", "V", "V", "V", "V", "Si", "Si", "Si", "V", "V", "V", "V", "V", "V", "V", "V", "V", "Si", "Si", "Si", "Mg", "Mg", "Mg", "Mg", "Mg", "Mg", "Mg", "Mg", "Ag", "Ag", "Ag", "Ag", "Ag", "Ag", "Ag", "Ag", "Mg", "Mg", "Mg", "Mg", "Mg", "Mg", "Mg", "Mg", "Ag", "Ag", "Ag", "Ag", "Ag", "Ag", "Ag", "Ag", "Mg", "Mg", "Mg", "Mg", "Mg", "Mg", "Mg", "Mg", "Ag", "Ag", "Ag", "Ag", "Ag", "Ag", "Ag", "Ag", "Mg", "Mg", "Mg", "Mg", "Mg", "Mg", "Mg", "Mg", "Ag", "Ag", "Ag", "Ag", "Ag", "Ag", "Ag", "Ag"], "positions_angstrom": [[-2.715, 14.728, 5.5], [3.887, 3.292, 5.5], [0.586, 9.01, 5.5], [1.809, 13.157, 5.5], [1.809, 1.722, 5.5], [5.11, 7.439, 5.5], [4.211, 12.144, 5.5], [4.211, 0.709, 5.5], [0.91, 6.427, 5.5], [0.001, 11.436, 6.13], [0.001, 0.001, 6.13], [3.302, 5.719, 6.13], [-0.932, 13.856, 6.718], [5.67, 2.421, 6.718], [2.369, 8.139, 6.718], [1.672, 15.136, 6.717], [1.672, 3.701, 6.717], [-1.63, 9.419, 6.717], [-0.738, 16.75, 6.718], [-0.738, 5.315, 6.718], [2.562, 11.033, 6.718], [3.301, 13.342, 7.518], [3.301, 1.906, 7.518], [0.0, 7.624, 7.518], [0.837, 12.899, 8.037], [0.837, 1.464, 8.037], [4.138, 7.182, 8.037], [-1.686, 11.428, 8.036], [1.616, 17.146, 8.036], [1.616, 5.711, 8.036], [-2.452, 15.698, 8.037], [4.15, 4.262, 8.037], [0.849, 9.98, 8.037], [0.0, 15.247, 8.747], [0.0, 3.812, 8.747], [3.301, 9.53, 8.747], [2.456, 11.882, 9.412], [2.456, 0.447, 9.412], [-0.845, 6.164, 9.412], [-1.615, 13.339, 9.413], [4.987, 1.904, 9.413], [1.686, 7.621, 9.413], [2.46, 14.802, 9.413], [2.46, 3.367, 9.413], [-0.841, 9.084, 9.413], [-0.0, 11.435, 10.086], [0.0, 0.0, 10.086], [3.301, 5.718, 10.086], [0.83, 16.683, 10.775], [0.82, 5.256, 10.748], [4.136, 10.973, 10.748], [-1.637, 15.251, 10.777], [4.924, 3.806, 10.755], [1.642, 9.521, 10.743], [0.853, 13.816, 10.757], [0.819, 2.376, 10.759], [4.135, 8.093, 10.746], [3.335, 13.35, 11.45], [3.281, 1.906, 11.452], [-0.01, 7.62, 11.436], [2.508, 15.702, 12.134], [2.445, 4.276, 12.107], [-0.825, 9.979, 12.081], [1.699, 11.442, 12.073], [1.681, 0.0, 12.134], [4.946, 5.745, 12.108], [-0.815, 12.883, 12.102], [5.74, 1.44, 12.121], [2.454, 7.165, 12.098], [0.032, 15.232, 12.804], [-0.055, 3.836, 12.743], [3.321, 9.525, 12.752], [-2.358, 14.738, 13.542], [4.144, 3.317, 13.495], [0.914, 9.041, 13.41], [1.694, 13.369, 13.47], [1.572, 1.996, 13.476], [4.941, 7.707, 13.497], [4.122, 11.83, 13.454], [4.06, 0.434, 13.494], [0.753, 6.19, 13.497], [0.031, 11.412, 13.967], [3.319, 17.171, 14.055], [3.276, 5.749, 14.021], [-0.574, 13.717, 14.849], [5.845, 2.484, 14.807], [2.6, 8.111, 14.757], [1.743, 15.23, 14.718], [1.434, 4.008, 14.735], [-1.653, 9.664, 14.797], [-0.857, 16.564, 14.824], [-0.907, 5.222, 14.765], [2.377, 10.837, 14.744], [3.426, 13.226, 15.327], [3.169, 1.887, 15.348], [0.029, 7.778, 15.333], [4.41, 2.342, 17.703], [4.341, 6.923, 16.871], [3.982, 10.946, 17.166], [3.932, 15.547, 16.854], [7.612, 2.465, 17.171], [8.018, 6.125, 16.907], [7.124, 11.285, 16.868], [7.201, 15.198, 17.3], [5.204, 0.248, 16.306], [5.965, 4.532, 17.44], [5.934, 8.949, 17.512], [5.384, 13.253, 17.57], [9.131, 0.338, 17.535], [10.136, 4.353, 16.256], [2.268, 8.863, 17.358], [2.401, 13.196, 17.569], [4.146, 0.241, 19.789], [4.052, 4.654, 19.581], [4.096, 8.873, 19.698], [4.034, 13.105, 19.878], [7.259, 0.34, 19.572], [7.498, 4.612, 19.735], [7.394, 8.882, 19.836], [7.286, 13.198, 19.762], [5.8, 2.557, 19.903], [5.825, 6.727, 19.425], [5.728, 11.013, 19.536], [5.592, 15.357, 19.647], [9.048, 2.372, 19.753], [9.042, 6.803, 19.547], [2.34, 11.018, 19.524], [2.454, 15.25, 19.628], [4.085, 2.449, 22.084], [4.085, 6.738, 22.084], [4.085, 11.026, 22.084], [4.085, 15.314, 22.084], [7.386, 2.449, 22.084], [7.386, 6.738, 22.084], [7.386, 11.026, 22.084], [7.386, 15.314, 22.084], [5.736, 0.305, 22.085], [5.736, 4.593, 22.085], [5.736, 8.882, 22.085], [5.736, 13.17, 22.085], [9.037, 0.305, 22.085], [9.037, 4.593, 22.085], [2.435, 8.882, 22.085], [2.435, 13.17, 22.085], [4.085, 0.305, 24.409], [4.085, 4.593, 24.409], [4.085, 8.882, 24.409], [4.085, 13.17, 24.409], [7.386, 0.305, 24.409], [7.386, 4.593, 24.409], [7.386, 8.882, 24.409], [7.386, 13.17, 24.409], [5.736, 2.449, 24.409], [5.736, 6.738, 24.409], [5.736, 11.026, 24.409], [5.736, 15.314, 24.409], [9.037, 2.449, 24.409], [9.037, 6.738, 24.409], [2.435, 11.026, 24.409], [2.435, 15.314, 24.409]]}, "structure_relaxed_by_DFT": {"cell_angstrom": [[6.602, 0.0, 0.0], [-3.301, 17.153, 0.0], [0.0, 0.0, 29.909]], "elements": ["V", "V", "V", "V", "V", "V", "V", "V", "V", "Si", "Si", "Si", "V", "V", "V", "V", "V", "V", "V", "V", "V", "Si", "Si", "Si", "V", "V", "V", "V", "V", "V", "V", "V", "V", "Si", "Si", "Si", "V", "V", "V", "V", "V", "V", "V", "V", "V", "Si", "Si", "Si", "V", "V", "V", "V", "V", "V", "V", "V", "V", "Si", "Si", "Si", "V", "V", "V", "V", "V", "V", "V", "V", "V", "Si", "Si", "Si", "V", "V", "V", "V", "V", "V", "V", "V", "V", "Si", "Si", "Si", "V", "V", "V", "V", "V", "V", "V", "V", "V", "Si", "Si", "Si", "Mg", "Mg", "Mg", "Mg", "Mg", "Mg", "Mg", "Mg", "Ag", "Ag", "Ag", "Ag", "Ag", "Ag", "Ag", "Ag", "Mg", "Mg", "Mg", "Mg", "Mg", "Mg", "Mg", "Mg", "Ag", "Ag", "Ag", "Ag", "Ag", "Ag", "Ag", "Ag", "Mg", "Mg", "Mg", "Mg", "Mg", "Mg", "Mg", "Mg", "Ag", "Ag", "Ag", "Ag", "Ag", "Ag", "Ag", "Ag", "Mg", "Mg", "Mg", "Mg", "Mg", "Mg", "Mg", "Mg", "Ag", "Ag", "Ag", "Ag", "Ag", "Ag", "Ag", "Ag"], "positions_angstrom": [[-2.715, 14.728, 5.5], [3.887, 3.292, 5.5], [0.586, 9.01, 5.5], [1.809, 13.157, 5.5], [1.809, 1.722, 5.5], [5.11, 7.439, 5.5], [4.211, 12.144, 5.5], [4.211, 0.709, 5.5], [0.91, 6.427, 5.5], [0.001, 11.436, 6.13], [0.001, 0.001, 6.13], [3.302, 5.719, 6.13], [-0.932, 13.856, 6.718], [5.67, 2.421, 6.718], [2.369, 8.139, 6.718], [1.672, 15.136, 6.717], [1.672, 3.701, 6.717], [-1.63, 9.419, 6.717], [-0.738, 16.75, 6.718], [-0.738, 5.315, 6.718], [2.562, 11.033, 6.718], [3.301, 13.342, 7.518], [3.301, 1.906, 7.518], [0.0, 7.624, 7.518], [0.837, 12.899, 8.037], [0.837, 1.464, 8.037], [4.138, 7.182, 8.037], [-1.686, 11.428, 8.036], [1.616, 17.146, 8.036], [1.616, 5.711, 8.036], [-2.452, 15.698, 8.037], [4.15, 4.262, 8.037], [0.849, 9.98, 8.037], [0.0, 15.247, 8.747], [0.0, 3.812, 8.747], [3.301, 9.53, 8.747], [2.456, 11.882, 9.412], [2.456, 0.447, 9.412], [-0.845, 6.164, 9.412], [-1.615, 13.339, 9.413], [4.987, 1.904, 9.413], [1.686, 7.621, 9.413], [2.46, 14.802, 9.413], [2.46, 3.367, 9.413], [-0.841, 9.084, 9.413], [0.0, 11.435, 10.086], [0.0, 0.0, 10.086], [3.301, 5.718, 10.086], [0.842, 16.699, 10.774], [0.832, 5.268, 10.749], [4.15, 10.986, 10.756], [-1.665, 15.255, 10.777], [4.905, 3.808, 10.755], [1.617, 9.528, 10.746], [0.852, 13.791, 10.763], [0.824, 2.354, 10.765], [4.137, 8.07, 10.747], [3.328, 13.346, 11.424], [3.288, 1.901, 11.427], [-0.013, 7.621, 11.402], [2.49, 15.688, 12.118], [2.436, 4.259, 12.098], [-0.846, 9.974, 12.074], [1.697, 11.439, 12.077], [1.694, -0.011, 12.12], [4.958, 5.736, 12.09], [-0.828, 12.886, 12.098], [5.748, 1.445, 12.114], [2.44, 7.173, 12.07], [0.028, 15.228, 12.735], [-0.052, 3.833, 12.686], [3.308, 9.514, 12.685], [-2.347, 14.743, 13.503], [4.15, 3.331, 13.47], [0.906, 9.041, 13.394], [1.665, 13.354, 13.439], [1.553, 2.009, 13.456], [4.909, 7.7, 13.474], [4.103, 11.805, 13.442], [4.077, 0.412, 13.488], [0.747, 6.168, 13.449], [0.004, 11.403, 13.966], [3.338, 17.151, 14.015], [3.272, 5.749, 13.97], [-0.564, 13.741, 14.802], [5.824, 2.491, 14.747], [2.581, 8.119, 14.703], [1.692, 15.247, 14.677], [1.425, 4.035, 14.695], [-1.722, 9.614, 14.754], [-0.802, 16.537, 14.798], [-0.901, 5.167, 14.723], [2.376, 10.779, 14.687], [3.43, 13.241, 15.29], [3.158, 1.89, 15.325], [0.001, 7.729, 15.291], [4.434, 2.338, 17.664], [4.358, 6.931, 16.842], [4.023, 11.018, 17.097], [3.907, 15.561, 16.819], [7.619, 2.465, 17.116], [8.002, 6.188, 16.931], [7.159, 11.314, 16.851], [7.227, 15.246, 17.303], [5.23, 0.275, 16.264], [5.974, 4.536, 17.38], [5.982, 8.959, 17.45], [5.422, 13.309, 17.512], [9.135, 0.34, 17.487], [10.081, 4.373, 16.284], [2.328, 8.926, 17.286], [2.4, 13.249, 17.521], [4.15, 0.231, 19.749], [4.05, 4.664, 19.51], [4.116, 8.922, 19.652], [4.035, 13.072, 19.819], [7.248, 0.367, 19.526], [7.517, 4.632, 19.686], [7.403, 8.875, 19.787], [7.292, 13.232, 19.726], [5.806, 2.588, 19.877], [5.812, 6.734, 19.414], [5.778, 11.027, 19.468], [5.561, 15.374, 19.627], [9.062, 2.369, 19.734], [9.088, 6.835, 19.501], [2.299, 11.023, 19.402], [2.497, 15.255, 19.62], [4.091, 2.45, 22.052], [4.091, 6.739, 22.052], [4.091, 11.027, 22.052], [4.091, 15.315, 22.052], [7.392, 2.45, 22.052], [7.392, 6.739, 22.052], [7.392, 11.027, 22.052], [7.392, 15.315, 22.052], [5.742, 0.306, 22.052], [5.742, 4.594, 22.052], [5.742, 8.883, 22.052], [5.742, 13.171, 22.052], [9.043, 0.306, 22.052], [9.043, 4.594, 22.052], [2.441, 8.883, 22.052], [2.441, 13.171, 22.052], [4.091, 0.306, 24.377], [4.091, 4.594, 24.377], [4.091, 8.883, 24.377], [4.091, 13.171, 24.377], [7.392, 0.306, 24.377], [7.392, 4.594, 24.377], [7.392, 8.883, 24.377], [7.392, 13.171, 24.377], [5.742, 2.45, 24.377], [5.742, 6.739, 24.377], [5.742, 11.027, 24.377], [5.742, 15.315, 24.377], [9.043, 2.45, 24.377], [9.043, 6.739, 24.377], [2.441, 11.027, 24.377], [2.441, 15.315, 24.377]]}, "work_of_adhesion_is_capped": "The calculated work to part is larger than the metal's own work of cohesion, so the work of adhesion is the latter. The work to part is the interface's, and a margin of under about 0.1 J/m² doesn't settle which would break first.", "run_times": ["search of a film's placings with PET-MAD (160 atoms): 176 s on 16 vCPUs (AMD EPYC).", "r²SCAN+rVV10 relaxation of a slab, 5 runs (64 to 160 atoms): 35 to 880 s each on 16 vCPUs (AMD EPYC)."]}